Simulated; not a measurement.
{"formula": "CaSO4", "space_group": "Cmcm", "property": "point defect", "of": {"defect": "Li on Ca's site"}, "method": {"name": "r²SCAN supercell at one k-point, searched from several starting structures in PBEsol, corrected for its size, and set against HSE06's band edges", "program": "VASP 6.6.1, with our DFT code for the band edges and the permittivity, and pydefect 0.10.1 for the correction", "known_error": "Twenty-four acceptors' levels were 0.26 eV from measured ones on average, and mostly too deep, and localised holes were up to 0.8 eV too deep; formation energies were 0.5 eV off for Schottky and Frenkel pairs, nearly all in halides, and a like calculation of neutral oxygen vacancies was 0.8 eV off."}, "notes": ["Charges from +1 to −1 were calculated, in a supercell of 72 atoms whose images lie 9.9 Å apart. There, at one mean-value k-point, away from Γ, VASP relaxed seven defect structures with PBEsol, and then, with r²SCAN, the best at each charge that the defect held. A relaxation stops, often at its first step in the second functional, once it is predicted to gain under 4 meV more in the first or 8 meV in the second, and that gain is counted. One that runs out of steps may have up to 50 meV left. The size correction (after Kumagai and Oba) uses a static permittivity of 5.8 to 7.3 by axis.", "The remaining notes are on the crystal's structure and ground state.", "The gap in r²SCAN is typically 20 to 30% too narrow, by our tests."], "caution": "Some of these results are doubtful; see the notes after them.", "values": {"host_band_gap_eV": 8.09, "stable_charges": [0, -1], "further_charges_may_be_stable": true, "transition_levels": [{"charges": "0/-1", "above_valence_band_eV": 1.78, "below_conduction_band_eV": 6.31, "kind": "hole localised at the defect"}], "formation_energy_with_fermi_level_at_valence_band_top_eV": {"0": 1.49, "-1": 3.28}, "formation_energy_with_fermi_level_in_mid_gap_eV": -0.77, "growth_for_these_energies": {"favours_the_defect": "most", "chemical_potentials_from_elements_at_0_K_eV": {"Li": -4.33, "Ca": -8.4}, "in_equilibrium_with": ["O₂ gas at 1000 K and 1 bar", "solid Li₂S₂O₇ from the Materials Project"]}, "unpaired_electrons": {"0": 1, "-1": 0}, "capture_of_a_carrier": {"charge_before": 0, "captures": "electron", "zero_phonon_line_eV": 6.31, "relaxation_energy_eV": 1.44, "mean_phonon_energy_meV": 79, "huang_rhys_factor": 18.3, "classical_barrier_to_nonradiative_capture_eV": 4.11, "emission_peak_if_radiative_eV": 4.87, "emission_width_at_300_K_eV": 0.83}}, "structure": {"cell": {"a": 7.005, "b": 6.203, "c": 7.011}, "sites": [["Ca", "4c", 0, 0.1495, 0.25], ["S", "4c", 0, 0.6531, 0.25], ["O", "8f", 0, 0.2036, 0.5813], ["O", "8g", 0.1702, 0.512, 0.25]], "relaxed_in": "r²SCAN", "starting_structure": "a measured one from the Crystallography Open Database"}, "ground_state": {"method": "r²SCAN", "program": "our DFT code", "energy_above_hull_meV_per_atom": 0, "magnetic_order": "none"}, "notes_on_the_results": {"notes": ["Aligned by the mean electrostatic potential, HSE06's valence-band top lies 0.83 eV below r²SCAN's, and its conduction-band bottom 0.36 eV above r²SCAN's, whose gap is 6.90 eV with the supercell's settings. Unless it is said below, a deep level stays put while those edges move, so its depth changes by that edge's shift.", "At the level (0/−1) the hole is localised on a pair of O that were 2.42 Å apart. Its energy is taken from the orbital that it empties, in the distorted cell with that orbital filled, since r²SCAN would spread it out, and moves with the valence-band top from r²SCAN to HSE06. It isn't known whether the defect can turn positive, since no starting structure put a second hole into the first one's distortion.", "At a charge of −1, it has 8 O at 2.30 to 2.63 Å, where Ca had 8 O at 2.35 to 2.55 Å. At a charge of 0 the defect has the localised hole. It is shared by two O, which close from 2.42 to 2.23 Å and hold 50% and 40% of its orbital. Farther out, one Li at 2.52 Å moves most, by 0.56 Å outwards.", "At a charge of 0 the defect can capture an electron from the conduction-band bottom, which frees 6.31 eV. The atoms then move, by 2.8 amu^½ Å in mass-weighted distance, and give 1.44 eV to phonons, so the emission peaks at 4.87 eV. Of that relaxation, 0.45 eV is the correction for the cell's size, mostly for the ions' polarisation beyond it. The motion and its forces are only those within the cell. By the forces that set off that motion, the phonons' mean energy is 79 meV, and so the Huang–Rhys factor is 18. That makes the band 0.79 eV wide at half its height in the cold, and 0.83 eV at 300 K. The two states' parabolas cross 4.1 eV up, which is the classical barrier to capture without light. Any error in HSE06's gap passes into these energies. Stiff modes rule the phonons' mean energy, so the Huang–Rhys factor is a lower bound. In our tests in GaN, this method's emission peaks were 0.15 to 0.9 eV too low.", "By this method a hole also traps itself in the perfect crystal, by 0.80 eV, so no more than the rest of its depth binds it to the defect.", "O₂ is taken as no richer than at 1000 K and 1 bar, and all else is at 0 K. With the Fermi level less than 4.82 eV below the conduction-band bottom its energy is below zero, so it would form until it had pushed the Fermi level back.", "Only the nearest neighbours are listed, so longer bonds may be left out. HSE06 often makes so wide a gap too narrow, by a few tenths of an eV or, in the widest, by over 2 eV, so levels may lie further from one edge or both than is given, and one just inside the true gap may be missed. The edges' error also passes into the formation energies of charged states, and of those with a shallow or localised carrier."]}, "run_times": {"this_property": ["Our DFT code, r²SCAN single point (12 atoms, 72 k-points): 7 s on 4 vCPUs (AMD EPYC).", "Our DFT code, HSE06 single point (12 atoms, 32 k-points): 12 s on 16 vCPUs (AMD EPYC).", "Our DFT code, r²SCAN single point with band energies (12 atoms, 108 k-points, bands at 4 k-points): 8 s on 4 vCPUs (AMD EPYC).", "Our DFT code, r²SCAN DFPT Γ-point phonons, permittivity and Born charges with their ground state (12 atoms, 72 k-points, further k-points of its own for the field's response): 16 s on 16 vCPUs (AMD EPYC).", "pydefect, finite-size charge corrections, 16 runs: 2 to 4 s each on 4 vCPUs, summing to 44 s.", "Its runs, timed or not, include those on the perfect crystal, and any on an element, but not those behind its hull of competing phases."]}}